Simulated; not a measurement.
{"formula": "Li2TaNbRu2Si2", "space_group": "P-4m2", "property": "refractive index and optical absorption", "method": {"name": "r²SCAN by independent particles, moved to HSE06's gap, without excitons, local fields, phonons or spin–orbit coupling", "program": "dft", "known_error": "In our tests on 54 crystals with direct gaps over 1.2 eV, it missed the refractive index measured below the gap by 3% on average, while Abbe numbers were about a quarter too high, and absorption near the edge was often only half the measured."}, "notes": ["The onsets share the error of HSE06's gap. In our tests on 13 compounds of Ru, Rh or Os without moments, to which it gave under 2.3 eV, HSE06's gap was always wider than the measured one, by 0.35 eV on average.", "The remaining notes are on the crystal's structure and ground state.", "In an intermetallic compound, boride, carbide or silicide of a transition metal, the gap in r²SCAN can be too wide as well as too narrow."], "caution": "Some of these results are doubtful; see the notes after them.", "structure": {"cell": {"a": 4.25, "c": 6.013}, "sites": [["Li", "2g", 0, 0.5, 0.2512], ["Ta", "1a", 0, 0, 0], ["Nb", "1c", 0.5, 0.5, 0.5], ["Ru", "2g", 0, 0.5, 0.7506], ["Si", "1b", 0.5, 0.5, 0], ["Si", "1d", 0, 0, 0.5]], "relaxed_in": "r²SCAN", "starting_structure": "a calculated one from the Open Quantum Materials Database"}, "values": {"refractive_index_at_long_wavelengths": 4.32, "electronic_permittivity": 18.6, "refractive_index_at_589_nm": 6.13, "refractive_index_at_589_nm_by_polarisation": {"across c": 6.1, "along c": 6.18}, "birefringence_at_long_wavelengths": 0.0, "birefringence_at_589_nm": 0.08, "abbe_number": null, "onset_of_direct_absorption_at_1_per_μm_eV": 2.12, "onset_above_band_gap_eV": 1.23, "onset_of_direct_absorption_at_10_per_μm_eV": 2.16, "direct_absorption_at_589_nm_per_μm": 0.3, "efficiency_of_an_ideal_solar_cell_0.5_μm_thick_by_direct_absorption_percent": 6.3}, "ground_state": {"method": "r²SCAN", "program": "dft", "energy_above_hull_meV_per_atom": 0, "magnetic_order": "none"}, "notes_on_the_results": {"notes": ["Every transition is moved up by 0.44 eV, which makes the least direct gap 2.10 eV, as in HSE06. The band gap in HSE06 is 0.89 eV, and without phonons nothing is absorbed between the two.", "The transition across r²SCAN's least direct gap, at Γ, is weak: its Kane energy 2|p|²/m is 0.16 eV, as a mean over polarisations (0.24 across c and 0.00 along c). That is summed over the 3 transitions within about 0.03 eV of the lowest. The first transition at that point whose mean Kane energy is 1 eV or more lies 0.20 eV higher. But absorption is strong just above that gap, so the transition across the least direct gap doesn't describe the edge.", "The polarisations' onsets lie close together: their spread, from where one reaches 1 per μm to where all do, is 0.01 eV.", "Up to 9 eV, the mean ε₂, smoothed by 0.1 eV, has peaks of 29 at 2.8 eV and 22 at 5.1 eV.", "Light of 589 nm lies above the direct gap, so the index there is the real part of a complex one, which we haven't tested and which can change fast with the wavelength. The mean index rises by 0.4210 from 656 to 486 nm, for an Abbe number of 12.3, which doesn't count, since the crystal absorbs at or near those wavelengths.", "Sunlight (AM1.5G) offers 52.1 mA/cm² above the band gap of 0.89 eV, of which a film 500 nm thick on a mirror, with no reflection at its front, absorbs 12.2 by direct transitions. With only the radiative loss of a perfect absorber with that gap, a film's efficiency would be 6.3%. With so indirect a gap a real film also absorbs with a phonon's help, as silicon does, and could be far more efficient.", "Spin–orbit coupling, which is left out, narrows the least direct gap by 0.14 eV, and may move the onsets by as much."]}, "run_times": {"this_property": ["HSE06 single point with band energies (8 atoms, 245 k-points, bands at 7 k-points): 24 s on 16 vCPUs (Intel Xeon).", "r²SCAN single point with independent-particle optics (8 atoms, 256 k-points, 81 bands, k·p interpolation between the k-points): 79 s on 4 vCPUs (Intel Xeon).", "r²SCAN single point with independent-particle optics (8 atoms, 256 k-points, 1 k-point for the optics, 32 empty bands): 26 s on 4 vCPUs (Intel Xeon).", "Together these used 13 vCPU-minutes."]}}